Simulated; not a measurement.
{"formula": "HfO2", "space_group": "Pbca", "property": "point defect", "of": {"defect": "F on O's site", "site": ["O", "8c", 0.1275, 0.7102, 0.3742]}, "method": {"name": "HSE06 supercell at one k-point, with the atoms relaxed from where r²SCAN left them after a search in PBEsol, and corrected for its size, with r²SCAN's changes of energy in a larger supercell of 192 atoms", "program": "VASP 6.6.1, with our DFT code for the band gap and the permittivities, and pydefect 0.10.1 for the correction", "known_error": "Twenty donors' levels were 0.13 eV from measured ones on average, but the eight deeper than 0.1 eV were 0.3 off and the worst 1.2; those tests had no larger supercell and no relaxation in the hybrid."}, "notes": ["Only the nearest neighbours are listed, so longer bonds may be left out. An element's sites are numbered in the order in which the structure lists them.", "The remaining notes are on the crystal's structure and ground state.", "The measured crystal that matches it was made under high pressure, and may be only metastable at normal pressure.", "A real form can lie above another if it is made at high pressure or temperature. DFT can also misrank two forms, as r²SCAN puts rutile above anatase, and hcp Co above bcc.", "The gap in r²SCAN is typically 20 to 30% too narrow, by our tests."], "caution": "Some of these results are doubtful; see the notes after them.", "structure": {"cell": {"a": 5.063, "b": 10.012, "c": 5.23}, "sites": [["Hf", "8c", 0.2453, 0.1155, 0.0351], ["O", "8c", 0.0023, 0.0229, 0.7385], ["O", "8c", 0.1275, 0.7102, 0.3742]], "relaxed_in": "r²SCAN", "starting_structure": "a measured one from the Crystallography Open Database"}, "values": {"host_band_gap_eV": 5.97, "stable_charges": null, "transition_levels": [{"charges": "+1/-1", "above_valence_band_eV": null, "below_conduction_band_eV": null}]}, "ground_state": {"method": "r²SCAN", "program": "our DFT code", "energy_above_hull_meV_per_atom": 15, "magnetic_order": "none"}, "notes_on_the_results": {"notes": ["Charges from +1 to −1 were calculated, in a supercell of 96 atoms whose images lie 10.5 Å apart. There, at one mean-value k-point, away from Γ, VASP relaxed 27 defect structures with PBEsol, and then, with r²SCAN, the best at each charge that the defect held. A relaxation stops, often at its first step in the second functional, once it is predicted to gain under 4 meV more in the first or 8 meV in the second, and that gain is counted. One that runs out of steps may have up to 50 meV left. The size correction (after Kumagai and Oba) uses a static permittivity of 19 to 23 by axis. Each of two sites of O had its own search through the charges. The numbers here are for the site O2, on which the defect costs least in r²SCAN, to within 0.05 eV, at a charge of 0.", "VASP then relaxed the perfect cell and three of the defect's structures in HSE06, on the same lattice. The perfect cell's atoms moved by up to 0.01 Å, which gained 0.01 eV, and the defect's structures were given the same moves beforehand. The valence-band top is the perfect cell's highest level, moved by r²SCAN's step from its k-point to the true top, and the gap of 6.0 eV is HSE06's by our DFT code. These values leave out spin–orbit coupling, which hardly changes the ground state's gap.", "With r²SCAN, VASP also relaxed the states that are stable or nearly so in a larger supercell, of 192 atoms whose images lie 14.2 Å apart, and corrected them likewise. That changed their energies by 0.00 eV at +1, −0.01 eV at 0 and −0.03 eV at −1. HSE06 wasn't run in that cell, and its energies at those charges are given the same changes.", "As the Fermi level rises through the gap, the defect's charge seems to go from +1 to −1. (+1/−1) isn't settled: at a charge of 0, the study in r²SCAN, with self-interaction taken out, traps its electron, and the hybrid binds it less than that study does, and by under 0.6 eV if at all, starting from a structure from that study. Whatever that state's energy, the charges +1 and −1 cross 5.71 eV above the valence-band top and 0.26 eV below the conduction-band bottom, so the donor level is at least that deep. The charge of −1 may not be stable at all, since the state at a charge of 0 may lie lower.", "Counting from the valence-band top, the study from r²SCAN's energies, in the same gap, has (+1/0) at 5.56 eV; (0/−1) unsettled at 5.65 eV. That study's energy at a charge of 0 isn't plain r²SCAN's, whose self-interaction tends to spread a carrier. The trapped electron's energy is taken from its orbital, as calculated in the same structure without that carrier. Not all of that study's levels are settled.", "At a charge of +1, it has 3 Hf at 2.15 to 2.31 Å and 1 O at 2.47 Å, where O had 3 Hf at 2.04 to 2.16 Å and 1 O at 2.51 Å. At a charge of −1, it has 3 Hf at 2.12 to 2.36 Å and 4 O at 2.51 to 2.58 Å, where O had 3 Hf at 2.04 to 2.16 Å and 2 O at 2.51 to 2.73 Å, and lies 0.5 Å off the site.", "The defect's own relaxation in HSE06 gained 0.00 eV at +1 and 0.02 eV at −1. With self-interaction taken out, the study in r²SCAN traps an electron 0.41 eV from the conduction-band bottom, at a charge of 0. Methods can differ by half an eV or more on such a carrier, even on one structure.", "At a charge of −1 the extra electrons spread widely from each of the search's usual starting structures that settled in PBEsol, whose conduction band lies too low. So four distorted starting structures were relaxed again at a k-point where that band lies 0.29 eV higher. The lowest structure that kept those electrons localised was relaxed in r²SCAN at the usual k-point, and kept them there too.", "The levels on the other site are only for information, and are from r²SCAN's energies in the first supercell, counted from HSE06's valence-band top. On O1 it costs 0.41 eV more in mid-gap, and has (+1/−1) at 5.62 eV.", "These further numbers aren't settled. A state at a charge of 0 isn't counted, since a carrier is bound less than in r²SCAN with its self-interaction taken out. If it is counted, then by HSE06's own states, at +1, 0 and −1, the metastable (+1/0) lies 0.26 eV below the conduction-band bottom. The energy of so spread an electron depends on the cell. At its one k-point, the perfect crystal's lowest empty level lies 0.02 eV above the conduction-band bottom, and the electron gains up to 0.12 eV by exchange with itself.", "HSE06 often makes so wide a gap too narrow, by a few tenths of an eV or, in the widest, by over 2 eV, so levels may lie further from one edge or both than is given, and one just inside the true gap may be missed.", "The remaining notes are on the crystal's structure and ground state.", "The crystal lies 15 meV per atom above another structure of this formula, a measured one (COD 1528988) in space group P2_1/c."]}, "run_times": {"this_property": ["Our DFT code, r²SCAN single point (24 atoms, 48 k-points): 27 s on 4 vCPUs (AMD EPYC 7R43).", "Our DFT code, HSE06 single point with band energies (24 atoms, 18 k-points, bands at 8 k-points): 4.3 min on 16 vCPUs (Intel Xeon).", "Our DFT code, r²SCAN single point with band energies (24 atoms, 64 k-points, bands at 4 k-points): 20 s on 4 vCPUs (AMD EPYC).", "Our DFT code, r²SCAN DFPT Γ-point phonons, permittivity and Born charges with their ground state (24 atoms, 48 k-points, further k-points of its own for the field's response): 2.5 min on 4 vCPUs (AMD EPYC 9R05).", "pydefect, finite-size charge corrections, 46 runs: 2 to 5 s each on 4 vCPUs, summing to 2.2 min.", "Its runs, timed or not, include those on the perfect crystal, and the semilocal search for the defect's structures."]}}